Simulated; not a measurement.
{"formula": "V2CoRhGe2", "space_group": "Pm", "property": "refractive index and optical absorption", "method": {"name": "r²SCAN by independent particles, moved to HSE06's gap, without excitons, local fields, phonons or spin–orbit coupling", "program": "dft"}, "notes": ["The onsets share the error of HSE06's gap. In our tests on eight compounds of Cr, Fe, Co or Ni without moments, HSE06's gap was always wider than the measured one, by 0.5 to 2.3 eV, about as much as it lay above plain r²SCAN's.", "The remaining notes are on the crystal's structure and ground state.", "r²SCAN puts the magnetic metals Cr, Fe and Co too low in energy beside many of their compounds, so one that has been made can seem unstable, most of all where that element is among its competing phases.", "In an intermetallic compound, boride, carbide or silicide of a transition metal, the gap in r²SCAN can be too wide as well as too narrow."], "caution": "Some of these results are doubtful; see the notes after them.", "values": {"refractive_index_at_long_wavelengths": 4.65, "electronic_permittivity": 21.6, "refractive_index_at_589_nm": 7.58, "refractive_index_at_589_nm_by_polarisation": {"along b": 7.39, "at 12° from a": 7.49, "at 22° from c": 7.86}, "birefringence_at_long_wavelengths": 0.079, "birefringence_at_589_nm": 0.467, "abbe_number": null, "onset_of_direct_absorption_at_1_per_μm_eV": 1.58, "onset_above_band_gap_eV": 0.3, "onset_of_direct_absorption_at_10_per_μm_eV": 2.02, "direct_absorption_at_589_nm_per_μm": 24, "efficiency_of_an_ideal_solar_cell_0.5_μm_thick_by_direct_absorption_percent": 24.6}, "structure": {"cell": {"a": 6.893, "b": 3.957, "c": 13.185, "beta": 99.64}, "sites": [["V", "1a", 0, 0, 0], ["V", "1a", 0.2397, 0, 0.7494], ["V", "1a", 0.4867, 0, 0.4854], ["V", "1a", 0.7526, 0, 0.2478], ["V", "1b", 0.2335, 0.5, 0.2458], ["V", "1b", 0.4777, 0.5, 0.9927], ["V", "1b", 0.7378, 0.5, 0.7443], ["V", "1b", 0.9878, 0.5, 0.4855], ["Co", "1a", 0.055, 0, 0.1846], ["Co", "1a", 0.2983, 0, 0.9332], ["Co", "1a", 0.8037, 0, 0.4268], ["Co", "1b", 0.2998, 0.5, 0.4257], ["Rh", "1a", 0.5494, 0, 0.6791], ["Rh", "1b", 0.0508, 0.5, 0.6807], ["Rh", "1b", 0.5537, 0.5, 0.1825], ["Rh", "1b", 0.8023, 0.5, 0.9341], ["Ge", "1a", 0.1169, 0, 0.3683], ["Ge", "1a", 0.3556, 0, 0.1178], ["Ge", "1a", 0.6028, 0, 0.8714], ["Ge", "1a", 0.8604, 0, 0.6076], ["Ge", "1b", 0.122, 0.5, 0.8728], ["Ge", "1b", 0.3583, 0.5, 0.6071], ["Ge", "1b", 0.6167, 0.5, 0.3727], ["Ge", "1b", 0.8774, 0.5, 0.1245]], "relaxed_in": "r²SCAN", "starting_structure": "a calculated one from the Open Quantum Materials Database"}, "ground_state": {"method": "r²SCAN", "program": "dft", "energy_above_hull_meV_per_atom": 38, "magnetic_order": "none"}, "notes_on_the_results": {"notes": ["The shift to HSE06's gap, of 0.70 eV, is probably set by d or f levels. It would then be false for the other transitions, and this spectrum far from the real one.", "Every transition is moved up by 0.70 eV, which makes the least direct gap 1.31 eV, as in HSE06. The band gap in HSE06 is 1.29 eV, and without phonons nothing is absorbed between the two.", "The transition across r²SCAN's least direct gap, at Γ, is weak: its Kane energy 2|p|²/m is 0.03 eV, as a mean over polarisations. The first transition at that point whose mean Kane energy is 1 eV or more lies 0.84 eV higher.", "Some polarisation reaches 1 per μm at 1.48 eV, and at 1.75 eV all of them do, a spread of 0.27 eV. The first polarisation lies along c and the last perpendicular to the bc plane, 90° apart.", "Up to 8 eV, the mean ε₂, smoothed by 0.1 eV, has peaks of 50 at 2.5 eV, 22 at 4.6 eV and 6.8 at 7.5 eV.", "Light of 589 nm lies above the direct gap, so the index there is the real part of a complex one, which we haven't tested and which can change fast with the wavelength. The mean index doesn't rise from 656 nm to 486, where it is 6.37 and 6.06, so it has no Abbe number.", "Sunlight (AM1.5G) offers 36.1 mA/cm² above the band gap of 1.29 eV, of which a film 500 nm thick on a mirror, with no reflection at its front, absorbs 27.2. With only the radiative loss of a perfect absorber with that gap, a film's efficiency would be 24.6%. That is as uncertain as the absorption near the edge.", "The shift exceeds the gap that it corrects, so the strength of the absorption near the edge is uncertain."], "on_the_method": {"known_error": "In our test on pyrite, in which so large a shift was set by d levels, this method put the edge of absorption over 1 eV too high."}}, "run_times": {"this_property": ["HSE06 single point with band energies (24 atoms, 40 k-points, bands at 6 k-points): 1.8 min on 16 vCPUs (AMD EPYC).", "r²SCAN single point with independent-particle optics (24 atoms, 100 k-points, 50-point k-mesh for the optics, 331 bands, k·p interpolation between the k-points): 1.9 min on 16 vCPUs (AMD EPYC).", "r²SCAN single point with independent-particle optics (24 atoms, 100 k-points, 1 k-point for the optics, 112 empty bands): 84 s on 16 vCPUs (AMD EPYC).", "Together these used 82 vCPU-minutes."]}}